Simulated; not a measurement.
{"material": "amorphous Zr₀.₈Ge₀.₂O₂ on 4H-SiC", "family": "amorphous insulators on GaN and silicon carbide", "design": {"channel": "4H-SiC", "host": "Zr", "guest": "Ge", "share": 0.2, "nitrogen": 0}, "what": "band alignment of amorphous Zr₀.₈Ge₀.₂O₂ on 4H-SiC(0001)", "method": "The line-up is the mean of 10 stacks in r²SCAN, and the insulator's edges are the median of 6 vibrating cells in dielectric-dependent PBE0. All were quenched with the learned potential PET-MAD. The channel's edges are HSE06's, with spin–orbit coupling. The code is our DFT code, but for the channel's lattice and spin–orbit shift and the permittivity, which are VASP's. The interfaces are abrupt, with no interlayer. A stack has a gap if r²SCAN gives it over 0.3 eV at its one k-point. The others are averaged in, and the barriers are unsound if they are the majority. The optical permittivity is from r²SCAN in VASP.", "check_against_measurements": {"summary": "Barriers for holes were compared with 18 photoemission values from three groups, mostly of simple oxides on GaN. A change of insulator within one group's values was 0.63 eV off, against 1.03 eV for predicting no change, but among the metal oxides alone it was hardly better than predicting no change. Barriers for electrons failed the same check (1.6 eV off, no better than no change), and oxynitrides, the interface's own dipole and the other properties are unchecked.", "properties": {"barrier for holes": {"bar": "missed, with an error in a change of 0.63 eV, where 0.5 was allowed and predicting no change gives 1.03", "least_change_taken_as_resolved": "0.65 eV"}}, "failed": {"barrier for electrons": "an error in a change of 1.63 eV, against a bar of 0.50 and 1.60 for predicting no change"}}, "known_limit": "Against 12 measured cases on GaN and SiC, ten of this method's conduction edges were within about 0.8 eV, as often high as low. MgO's was about 3 eV too low, and that of an oxide of Al and Ti 1.5 eV too high. So a change in the barrier for electrons between insulators was no better than predicting none.", "caveats": ["By our own rule, a cell is partly crystallised if its cations' strongest Bragg peak is over half a perfect crystal's. Glassy ones have 0.15 to 0.4 of it, and some lie between.", "The hybrid's gaps of these glasses can miss those of real films by about 2 eV either way. Silica's is 9.9 eV against a measured 8.9 (Afanas'ev and Stesmans, 2000), and MgO's barriers on GaN are 2.3 eV for holes and 0.1 for electrons, against a measured 1.2 and 2.8 (Supardan and colleagues, 2019)."], "percent_of_stacks_with_a_gap": 80.0, "channel_gap_ev": 3.137, "values": {"electron_barrier_ev": 0.693, "hole_barrier_ev": 2.015, "insulator_gap_ev": 5.845, "density_g_cm3": 4.87, "optical_permittivity": 4.047}, "standard_errors_of_sampling": {"electron_barrier_ev": 0.142, "hole_barrier_ev": 0.142, "insulator_gap_ev": 0.077, "density_g_cm3": 0.027, "optical_permittivity": 0.032}, "partly_crystallised_but_counted_with_the_rest": {"stacks": "1 of 10", "cells_of_the_glass": "0 of 6"}, "definitions": "The barrier for holes is the channel's valence edge less the insulator's, and that for electrons is the insulator's conduction edge less the channel's. By our own rule, the glass's valence edge passes over one filled level for every 20 anions, which in oxides usually puts it 0.2 to 0.7 eV under the highest, and with nitrogen can put it further. Its conduction edge passes over up to as many empty levels that are spread over fewer than ten atoms.", "run_times": ["r²SCAN and HSE06 on the channel's crystal in our DFT code (8 atoms): 8 s on 16 vCPUs (Intel Xeon).", "melt, quench and vibrations of the glass with PET-MAD, 6 runs (105 atoms): 1,757 to 3,074 s each on 4 vCPUs (AMD EPYC).", "r²SCAN relaxation of the glass in our DFT code, 6 runs (105 atoms): 167 to 438 s each on 16 vCPUs (AMD EPYC, Intel Xeon).", "levels of the glass in our DFT code, once with HSE06 and twice with dielectric-dependent PBE0, 6 runs (105 atoms): 314 to 462 s each on 16 vCPUs (AMD EPYC, Intel Xeon).", "melt and quench of the insulator on the channel with PET-MAD, 10 runs (270 atoms): 740 to 2,400 s each on 16 vCPUs (AMD EPYC, Intel Xeon).", "r²SCAN relaxation of the stack in our DFT code, 10 runs (366 atoms): 215 to 810 s each on 16 vCPUs (AMD EPYC, Intel Xeon)."]}